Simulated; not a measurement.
{"formula": "Ba8Mn3N8", "space_group": "C2/m", "property": "Bader charges", "method": {"name": "r²SCAN, with Bader's analysis of the density", "program": "our DFT code", "known_error": "In our tests on over 100 crystals, our DFT code's and VASP's mean charges of an element differed by 0.01 e in the median, and by about 0.3 e at most, in perchlorates, where our DFT code's match a calculation with all the electrons."}, "notes": ["Sites are numbered by element in the order of the structure's list, and are given only where an element's atoms differ by 0.05 e or more.", "A Bader charge is not an oxidation state: in a salt it's usually smaller, and in an alloy it also counts how the atoms share the space.", "Our own script averages the atoms' charges, and gives any maximum of the density on a bond between two like atoms of a non-metal or metalloid to those atoms.", "Electrons between the atoms, as in an electride, count as an atom's unless the density has a maximum there.", "The remaining notes are on the crystal's structure and ground state.", "r²SCAN can give a metal moments that are too large, or that the real one lacks, and can choose the wrong order."], "caution": "The crystal's structure or ground state is in some doubt; see the notes after the results.", "values": {"mean_charges_e": {"Ba": 1.31, "Mn": 0.7, "N": -1.57}, "charges_of_unlike_sites_e": {"Mn1": 0.18, "Mn2": 0.96, "N1": -1.73, "N2": -1.52, "N3": -1.48, "N4": -1.55}, "mean_basin_volumes_Å3": {"Ba": 27.7, "Mn": 20.3, "N": 18.2}}, "structure": {"cell": {"a": 20.058, "b": 5.597, "c": 7.983, "beta": 106.91}, "sites": [["Ba", "4i", 0.0982, 0, 0.4576], ["Ba", "4i", 0.1679, 0, 0.9636], ["Ba", "4i", 0.2993, 0, 0.6944], ["Ba", "4i", 0.4697, 0, 0.2413], ["Mn", "2a", 0, 0, 0], ["Mn", "4i", 0.3125, 0, 0.2974], ["N", "4i", 0.023, 0, 0.7897], ["N", "4i", 0.2319, 0, 0.333], ["N", "4i", 0.32, 0, 0.0918], ["N", "4i", 0.387, 0, 0.4759]], "relaxed_in": "r²SCAN", "starting_structure": "a calculated one from the Materials Project"}, "ground_state": {"method": "r²SCAN", "program": "our DFT code", "energy_above_hull_meV_per_atom": 49, "magnetic_order": "ferrimagnetic"}, "notes_on_the_results": {"notes": ["The remaining notes are on the crystal's structure and ground state.", "Without a U, r²SCAN may turn an insulating nitride with moments into a metal: in our tests HSE06 opened a gap of over 0.3 eV in 12 of 40 such metals."]}, "run_times": {"this_property": ["Our DFT code, r²SCAN single point with Bader charges (19 atoms, 243 k-points, spin-polarised): 89 s on 16 vCPUs (AMD EPYC)."]}}